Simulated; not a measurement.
{"formula": "CrC", "space_group": "P-6m2", "property": "optical response and colour of a metal", "method": {"name": "r²SCAN", "program": "dft", "known_error": "In our tests on 21 metals, its reflectance near 633 nm missed the measured one by 4 percentage points in the median, but by 19 to 28 in copper, TiN and AuAl₂, and in an earlier test by 38 in VN."}, "notes": ["The spectrum is that of independent particles, without local fields or spin–orbit coupling. The free electrons' damping isn't calculated, but taken as 0.1 eV. The transitions between bands are smeared by 0.1 eV, and their lifetimes, which would smooth peaks and dips, are left out.", "A reflectance is a flat surface's at normal incidence, and the colour is that of its mirror reflection in daylight. They and ε are means over polarisations. The film is free-standing and has that mean ε, and the sunlight is AM1.5G. The sphere is far smaller than the wavelength, and a value for a range is a mean over photon energy. The dip is the lowest clear local minimum from 390 to 750 nm, and its place is only rough.", "The lowest plasmon is taken as the first energy at which ε₁ rises through zero with an ε₂ under 2, or under 5 if that zero is sharp. The strongest peak of energy loss can lie far higher. Over 8 eV ε₁ often grazes zero, so the plasmon can be many eV wide, and another zero could have counted. Its energy hasn't been tested against measurement.", "The remaining notes are on the crystal's structure and ground state.", "r²SCAN puts the magnetic metals Cr, Fe and Co too low in energy beside many of their compounds, so one that has been made can seem unstable, most of all where that element is among its competing phases."], "values": {"unscreened_plasma_energy_of_free_electrons_eV": 3.87, "least_unscreened_plasma_energy_over_polarisations_eV": 3.65, "polarisation_of_plasmon_and_onset": "along c", "lowest_plasmon_eV": 13.15, "interband_onset_eV": 0.33, "reflectance_percent": {"450 nm": 58, "550 nm": 59, "633 nm": 59, "650 nm": 58}, "permittivity_at_633_nm": {"ε1": 17, "ε2": 35}, "dip_in_reflectance": {"wavelength_nm": 470, "reflectance_percent": 56}, "interband_ε2": {"0.5 eV": 7.8, "0.75 eV": 16, "1 eV": 26, "1.25 eV": 27, "1.5 eV": 28, "2 eV": 36, "3 eV": 24, "5 eV": 11}, "colour_CIELAB": {"L*": 81, "a*": 0, "b*": 1, "C*": 1}, "sunlight_absorbed_by_an_opaque_piece_percent": 43, "daylight_through_a_10_nm_film_percent": 12, "width_of_hyperbolic_range_eV": 0.0, "absorption_of_a_small_sphere_in_water_um2_per_um3": {"400 to 700 nm": 8.4, "700 to 1350 nm": 2.6}, "mean_interband_ε2_from_800_to_2500_nm": 22}, "structure": {"cell": {"a": 2.694, "c": 2.604}, "sites": [["Cr", "1a", 0, 0, 0], ["C", "1d", "1/3", "2/3", 0.5]], "relaxed_in": "r²SCAN", "starting_structure": "a calculated one from the Alexandria database"}, "ground_state": {"method": "r²SCAN", "program": "dft", "energy_above_hull_meV_per_atom": 89, "magnetic_order": "none"}, "notes_on_the_results": {"notes": ["The free electrons' plasma energy is 3.87 eV (3.6 across c and 4.3 along c). The plasmon is given for light polarised along c, where the crystal conducts best. That polarisation's ε₁ first rises through zero at 0.57 eV, but with an ε₂ of 20 that is too damped to count as a plasmon. The lowest zero that is sharp, or has little loss, is the plasmon at 13.15 eV.", "Up to 8 eV, the mean ε₂ of the transitions between bands has local peaks of 37 at 2.1 eV, 23 at 5.8 eV and 16 at 7.0 eV. For light polarised along c, the ε₂ of the transitions between bands first reaches 1 at 0.33 eV. A clear window, in which it stays under 1 just above the plasmon, is looked for only where the plasmon lies under 5 eV.", "Between 0.5 and 5 eV, a small sphere of it in water absorbs with its most prominent peak at 4.12 eV, where its cross-section for each volume is 53 μm² per μm³ and ε is −1.8 + 6.7i for the polarisation that absorbs most. The sphere's plasmon needs ε₁ near −3.5 and a small ε₂.", "From 2.80 eV to 3.82 eV, ε₁ is negative for one polarisation and positive for another, and that is the widest of several such stretches. But to count as hyperbolic it has to be larger in size than ε₂ in both, and no such range is 0.05 eV wide. Within that stretch it comes nearest at 3.32 eV, where ε is −7.5 + 14i across c and 4.3 + 17i along c."]}, "run_times": {"this_property": ["r²SCAN single point with independent-particle optics (2 atoms, 4,352 k-points, 12 empty bands): 99 s on 4 vCPUs (AMD EPYC)."]}}